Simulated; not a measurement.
{"formula": "Re2OBr8", "space_group": "P-1", "property": "band gap", "method": {"name": "HSE06, without phonons or spin–orbit coupling", "program": "dft", "known_error": "In our one test on a magnet of a 4d or 5d metal HSE06's gap was about 2 eV wider than the measured one, and in 44 magnetic insulators of 3d metals it missed by 0.7 eV on average."}, "notes": ["Whether the gap is direct is judged in the zone of the magnetic cell, which is twice as large as the crystal's primitive cell and folds its bands.", "HSE06 with spin–orbit coupling isn't set up here for magnets.", "Spin–orbit coupling, which is left out, may change this gap.", "An atomic sphere holds only a third to three quarters of a 4d or 5d ion's spin.", "The remaining notes are on the crystal's structure and ground state.", "The ground state's two gaps alone don't show whether spin–orbit coupling has inverted the bands.", "Without a U, r²SCAN+rVV10 can turn an insulating oxide or halide with moments into a metal.", "The magnetic orders were compared without spin–orbit coupling, which is strong on Re, and can change which is lowest.", "r²SCAN+rVV10 can give a metal moments that are too large, or that the real one lacks, and can choose the wrong order."], "caution": "The crystal's structure or ground state is in some doubt; see the notes after the results.", "values": {"band_gap_eV": 0.75, "gap_type": "indirect", "least_direct_gap_eV": 0.91, "band_gap_with_spin_orbit_eV": null, "sizes_of_the_largest_moments_within_atomic_spheres_μB": {"Re": 0.7}}, "structure": {"cell": {"a": 6.713, "b": 6.866, "c": 7.303, "alpha": 74.03, "beta": 73.9, "gamma": 84.94}, "sites": [["Re", "2i", 0.0877, 0.2614, 0.9067], ["O", "1a", 0, 0, 0], ["Br", "2i", 0.1706, 0.6541, 0.2803], ["Br", "2i", 0.1911, 0.6356, 0.802], ["Br", "2i", 0.3203, 0.184, 0.1212], ["Br", "2i", 0.3563, 0.2076, 0.6222]], "relaxed_in": "r²SCAN+rVV10", "starting_structure": "a calculated one from the Alexandria database"}, "ground_state": {"method": "r²SCAN+rVV10", "program": "dft", "energy_above_hull_meV_per_atom": 28, "band_gap_eV": 0.0, "band_gap_with_spin_orbit_eV": 0.13, "magnetic_order": "antiferromagnetic"}, "notes_on_the_results": {"notes": ["The structure was relaxed as a metal's, since r²SCAN+rVV10 leaves it no gap.", "The remaining notes are on the crystal's structure and ground state.", "The crystal's relaxation began in space group C2/m with 11 atoms in the primitive cell, and didn't keep that symmetry.", "The pattern of the opposed spins is in doubt, since the order that was lowest in rougher runs seems to lack a change of structure by which the ground state gained."]}, "run_times": {"this_property": ["HSE06 single point with band energies, 2 runs (22 atoms, 18 k-points, spin-polarised): 46 s (bands at 8 k-points) and 72 s (bands at 14 k-points) on 32 vCPUs.", "PBEsol+U single point, 3 runs (22 atoms, 9 k-points, spin-polarised): 17 to 20 s each on 4 vCPUs (Intel Xeon), summing to 55 s.", "PBEsol+U search for the lowest filling of the orbitals (22 atoms, 9 k-points, spin-polarised, light settings): 2.8 min on 4 vCPUs (Intel Xeon).", "HSE06 single point (22 atoms, 18 k-points, spin-polarised): 54 s on 32 vCPUs (Intel Xeon).", "Together these used 1.8 vCPU-hours."]}}